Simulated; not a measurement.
{"material": "amorphous SiO₂/largely crystalline HfO₂ with an oxide layer of 50% Ga and 50% Li", "family": "dipole layers between amorphous silica and largely crystalline hafnia", "design": {"dopant": "Li", "codopant": "Ga", "share": 50}, "added_cations_1e14_per_cm2": {"Ga": 3.63, "Li": 3.63}, "method": "Learned potentials made this structure. NEP89 quenched the two films, and PET-MAD relaxed them, and then, with every mass set to 25 u, melted the middle of the stack at 5000 K, held it at 3200 K for 4.5 ps, cooled it to 1400 K in 9 ps and then to 100 K, and relaxed it. r²SCAN at 500 eV (PAW, Γ point, dipole correction) then relaxed it for up to 12 steps, towards 0.12 eV/Å. Atoms tagged 0 stayed where the potentials put them, and those tagged 2 moved as one body. The undoped stacks' and crystalline oxides' values were calculated beforehand in the DFT code, with the same PAW files. A threshold shift is the vacuum step of a blank, which is the same stack with a layer of HfO₂, less this stack's.", "check_against_measurements": "This method missed its check: for six elements, differences between mean shifts were 0.32 V off, where 0.25 was allowed and predicting no change gives 0.44. That supports a large change's direction, and not its size. The other quantities are unchecked. No measured shift was compared for Ga. No measured shift was compared for Li.", "limits": "There is no silicon channel, gate metal or fixed charge, and the layer was put at the interface by hand. The potentials have no explicit long-range electrostatics. PET-MAD's energies favour large dipoles more than r²SCAN's do, so it probably exaggerates differences between layers. The slab's free faces can set its gap. The melt's height is fixed by an assumed volume for each oxide, which the added thickness mostly repeats.", "note": "This is one small glass. Its step scatters from glass to glass by 0.6 to 1.2 V, depending on the layer, so only the mean of many is a prediction. A state's shares are as the DFT code divides it among the atoms, and another division would give other shares.", "zero_of_the_shifts": "The blank only adds HfO₂ to HfO₂, which should shift nothing, yet its vacuum step lies 0.26 ± 0.05 V from that of the stack with no layer, for an unknown cause. So the zero of these shifts is unsure by about that much, and those from the blank were mostly more negative than the measured ones.", "threshold_shift_of_all_cells_V": {"mean": -0.603, "standard_error": 0.082, "cells": 127, "mean_from_the_stack_with_no_layer": -0.336}, "r2SCAN": {"vacuum_step_hafnia_less_silica_eV": -1.075, "slab_gap_eV": 3.863, "highest_filled_state_shares": {"O": 0.91, "Si": 0.0, "Hf": 0.06, "Ga": 0.0, "Li": 0.02}, "lowest_empty_state_shares": {"O": 0.39, "Si": 0.0, "Hf": 0.61, "Ga": 0.0, "Li": 0.0}, "threshold_shift_V": -0.831, "largest_force_left_eV_per_angstrom": 0.096, "dopants": {"Ga": {"effective_coordination_number": 4.11, "oxygen_bond_angstrom": 1.868, "share_of_its_oxygens_on_Si": 0.62, "share_of_its_oxygens_on_Hf": 0.44}, "Li": {"effective_coordination_number": 3.05, "oxygen_bond_angstrom": 1.996, "share_of_its_oxygens_on_Si": 0.67, "share_of_its_oxygens_on_Hf": 0.5}}, "Si_O_Si_bridges": 39, "oxygens_on_one_Si": 18, "O_O_bonds": 0}, "structure_from_the_learned_potentials": {"cell_angstrom": [10.5, 10.5, 28.0], "elements": "O O O O O Si O Si O O O O Si O Si O Si O Si O O O O Si O Si Si Si O Si O O O Si O Si Si O Si Si O O Si O O Si O Si O O O O O O O Si Si O O O O Si O O O O O O Si O O Si O Hf O O O O Hf Hf O O Hf O O Hf O O Hf O Hf O O O O O Hf O Hf O O O O O O O Hf O O O Hf Hf Hf O O Hf O Hf Hf O O O Hf Hf Hf O O O O O O Hf Hf Hf O O Hf O O O O O O Hf O O Ga Li Li Ga O Li O Ga O O O O Ga Li", "tags": "0001011101010110011000000001011011100000001011011100110001011111101111011222212112112211212122221211222212212112211212122211112221121112111112121111111111111111", "positions_angstrom": [[1.98, 3.914, 8.026], [7.871, 2.614, 8.144], [5.545, 5.747, 6.648], [4.091, 5.435, 12.566], [4.013, 0.08, 6.068], [0.561, 0.663, 11.937], [3.702, 3.432, 10.808], [0.009, 5.758, 11.538], [9.98, 6.447, 5.266], [6.646, 1.146, 12.283], [4.756, 4.007, 8.416], [5.631, 1.871, 9.879], [0.583, 4.335, 8.756], [6.812, 9.996, 10.041], [3.096, 9.756, 12.178], [0.914, 9.46, 9.005], [7.845, 2.907, 6.529], [9.343, 4.815, 12.159], [2.018, 0.033, 9.586], [8.814, 4.104, 6.008], [8.344, 1.584, 5.693], [6.611, 7.559, 8.325], [1.002, 4.284, 5.612], [5.262, 9.753, 6.684], [1.362, 9.98, 6.492], [8.335, 0.04, 6.216], [10.143, 5.045, 6.107], [7.127, 7.618, 13.502], [5.351, 8.254, 6.06], [8.878, 1.697, 16.044], [9.968, 9.986, 11.593], [2.798, 0.661, 8.319], [9.842, 7.275, 11.194], [6.813, 1.038, 10.631], [3.101, 8.184, 12.636], [9.176, 7.733, 5.905], [5.084, 4.227, 6.846], [10.095, 8.07, 7.201], [2.203, 3.553, 6.438], [0.196, 9.522, 7.557], [6.27, 3.27, 6.278], [4.989, 9.603, 8.271], [5.312, 1.285, 13.268], [9.394, 0.018, 7.471], [8.232, 1.907, 10.499], [5.079, 3.425, 9.931], [2.123, 1.965, 6.133], [3.694, 3.88, 12.389], [4.786, 2.852, 13.217], [6.108, 4.275, 10.817], [6.756, 10.362, 6.555], [8.835, 9.25, 5.287], [3.056, 9.771, 10.55], [5.223, 7.889, 10.55], [10.26, 2.956, 8.928], [2.582, 0.539, 6.72], [6.294, 7.138, 6.778], [4.305, 0.179, 12.668], [7.734, 7.048, 6.097], [5.551, 7.97, 13.637], [8.438, 4.633, 9.723], [9.566, 8.556, 12.222], [10.42, 8.345, 13.642], [1.179, 5.965, 12.576], [1.214, 1.099, 10.5], [10.331, 5.324, 7.709], [5.657, 0.92, 14.802], [0.644, 5.222, 10.105], [8.707, 3.048, 9.425], [2.309, 3.512, 13.108], [3.7, 4.014, 6.03], [5.887, 8.751, 9.376], [9.208, 2.791, 14.912], [1.901, 7.196, 21.206], [5.399, 0.512, 22.734], [0.151, 0.826, 20.907], [5.398, 3.32, 22.672], [8.753, 9.316, 17.59], [8.902, 1.945, 21.201], [5.38, 0.958, 16.768], [1.112, 4.471, 15.768], [1.899, 0.513, 22.729], [3.845, 3.407, 18.493], [3.934, 7.706, 16.997], [5.403, 8.573, 22.68], [5.402, 7.197, 21.21], [4.342, 2.668, 16.72], [0.651, 9.613, 16.59], [3.652, 9.861, 22.305], [3.269, 5.156, 17.789], [0.153, 9.863, 22.303], [7.413, 1.896, 16.885], [3.651, 0.827, 20.914], [8.902, 5.76, 22.731], [5.396, 5.759, 22.734], [7.155, 8.605, 20.729], [1.643, 0.786, 17.066], [0.151, 6.079, 20.912], [9.388, 8.881, 15.658], [8.569, 4.351, 17.877], [1.9, 5.759, 22.727], [3.651, 6.08, 20.911], [1.897, 3.32, 22.666], [7.15, 6.08, 20.918], [5.415, 1.975, 18.999], [3.644, 3.349, 20.716], [0.148, 4.609, 22.296], [5.319, 7.546, 19.15], [0.151, 8.6, 20.726], [1.729, 1.649, 15.306], [10.444, 3.331, 18.541], [3.647, 4.61, 22.298], [5.4, 1.945, 21.205], [1.77, 10.041, 18.832], [1.885, 2.438, 18.663], [7.152, 9.863, 22.31], [0.359, 5.212, 18.274], [1.9, 1.944, 21.198], [7.181, 8.494, 18.59], [1.904, 8.571, 22.675], [8.9, 3.321, 22.67], [0.146, 3.351, 20.713], [1.678, 6.032, 16.823], [5.225, 6.143, 17.374], [0.288, 8.673, 18.497], [8.862, 2.195, 19.218], [7.149, 3.354, 20.719], [7.151, 0.83, 20.92], [8.903, 8.572, 22.683], [9.052, 7.386, 19.182], [3.562, 0.066, 17.093], [7.149, 4.61, 22.303], [7.153, 3.126, 18.598], [3.685, 8.927, 18.476], [6.937, 6.286, 12.528], [8.906, 0.514, 22.731], [0.827, 3.066, 14.359], [1.887, 7.482, 18.815], [5.653, 4.512, 18.569], [5.128, 5.564, 15.597], [10.272, 7.229, 16.813], [3.66, 8.603, 20.724], [2.195, 7.052, 15.194], [8.902, 7.199, 21.211], [10.456, 1.856, 12.78], [1.739, 10.398, 12.773], [4.824, 7.049, 12.164], [4.633, 3.868, 15.131], [4.204, 7.22, 15.019], [1.61, 7.394, 13.564], [7.995, 8.655, 12.552], [9.132, 6.312, 8.966], [5.788, 9.827, 18.002], [7.642, 5.011, 11.432], [7.946, 7.697, 14.895], [7.222, 6.831, 17.465], [10.176, 1.814, 17.102], [8.821, 0.261, 15.266], [9.047, 6.117, 17.768], [8.655, 1.736, 13.303]]}, "structure_after_r2SCAN": {"cell_angstrom": [10.5, 10.5, 28.0], "elements": "O O O O O Si O Si O O O O Si O Si O Si O Si O O O O Si O Si Si Si O Si O O O Si O Si Si O Si Si O O Si O O Si O Si O O O O O O O Si Si O O O O Si O O O O O O Si O O Si O Hf O O O O Hf Hf O O Hf O O Hf O O Hf O Hf O O O O O Hf O Hf O O O O O O O Hf O O O Hf Hf Hf O O Hf O Hf Hf O O O Hf Hf Hf O O O O O O Hf Hf Hf O O Hf O O O O O O Hf O O Ga Li Li Ga O Li O Ga O O O O Ga Li", "tags": "0001011101010110011000000001011011100000001011011100110001011111101111011222212112112211212122221211222212212112211212122211112221121112111112121111111111111111", "positions_angstrom": [[1.98, 3.914, 8.026], [7.871, 2.614, 8.144], [5.545, 5.747, 6.648], [4.074, 5.352, 12.432], [4.013, 0.08, 6.068], [0.555, 0.555, 11.866], [3.701, 3.308, 10.735], [-0.024, 5.663, 11.527], [9.98, 6.447, 5.266], [6.633, 1.091, 12.184], [4.756, 4.007, 8.416], [5.644, 1.788, 9.764], [0.583, 4.335, 8.756], [6.868, 9.951, 9.981], [3.1, 9.662, 12.117], [0.914, 9.46, 9.005], [7.845, 2.907, 6.529], [9.323, 4.702, 12.131], [2.037, 0.007, 9.57], [8.814, 4.104, 6.008], [8.344, 1.584, 5.693], [6.611, 7.559, 8.325], [1.002, 4.284, 5.612], [5.262, 9.753, 6.684], [1.362, 9.98, 6.492], [8.335, 0.04, 6.216], [10.143, 5.045, 6.107], [7.118, 7.542, 13.4], [5.351, 8.254, 6.06], [8.945, 1.519, 15.866], [9.967, 9.889, 11.471], [2.798, 0.661, 8.319], [9.8, 7.167, 11.122], [6.833, 0.997, 10.544], [3.107, 8.087, 12.554], [9.176, 7.733, 5.905], [5.084, 4.227, 6.846], [10.095, 8.07, 7.201], [2.203, 3.553, 6.438], [0.196, 9.522, 7.557], [6.27, 3.27, 6.278], [4.989, 9.603, 8.271], [5.315, 1.2, 13.174], [9.394, 0.018, 7.471], [8.249, 1.875, 10.465], [5.087, 3.334, 9.882], [2.123, 1.965, 6.133], [3.675, 3.792, 12.301], [4.749, 2.752, 13.141], [6.131, 4.119, 10.806], [6.756, 10.362, 6.555], [8.835, 9.25, 5.287], [3.076, 9.708, 10.495], [5.22, 7.878, 10.518], [10.26, 2.956, 8.928], [2.582, 0.539, 6.72], [6.294, 7.138, 6.778], [4.299, 0.086, 12.616], [7.734, 7.048, 6.097], [5.547, 7.894, 13.561], [8.438, 4.631, 9.694], [9.549, 8.474, 12.117], [10.434, 8.258, 13.515], [1.129, 5.871, 12.574], [1.243, 1.073, 10.482], [10.331, 5.324, 7.709], [5.745, 0.821, 14.672], [0.669, 5.184, 10.112], [8.712, 3.042, 9.415], [2.272, 3.445, 12.986], [3.7, 4.014, 6.03], [5.893, 8.738, 9.354], [9.222, 2.669, 14.784], [2.019, 6.991, 20.967], [5.517, 0.308, 22.495], [0.269, 0.622, 20.668], [5.516, 3.116, 22.433], [8.855, 9.161, 17.422], [9.02, 1.741, 20.962], [5.458, 0.782, 16.634], [1.142, 4.225, 15.752], [2.017, 0.309, 22.49], [3.941, 3.232, 18.278], [4.07, 7.526, 16.763], [5.52, 8.369, 22.441], [5.52, 6.992, 20.972], [4.368, 2.466, 16.521], [0.74, 9.438, 16.372], [3.77, 9.657, 22.066], [3.375, 4.984, 17.602], [0.271, 9.659, 22.064], [7.497, 1.689, 16.712], [3.768, 0.623, 20.675], [9.019, 5.556, 22.492], [5.514, 5.555, 22.495], [7.273, 8.4, 20.49], [1.759, 0.596, 16.848], [0.269, 5.875, 20.673], [9.452, 8.739, 15.478], [8.672, 4.15, 17.589], [2.017, 5.555, 22.488], [3.768, 5.876, 20.672], [2.015, 3.116, 22.428], [7.268, 5.876, 20.68], [5.528, 1.778, 18.751], [3.762, 3.145, 20.478], [0.266, 4.405, 22.057], [5.431, 7.333, 18.921], [0.268, 8.396, 20.487], [1.816, 1.482, 15.101], [10.568, 3.155, 18.286], [3.765, 4.405, 22.059], [5.518, 1.741, 20.966], [1.866, 9.845, 18.619], [1.992, 2.235, 18.434], [7.27, 9.658, 22.071], [0.414, 5.067, 18.14], [2.018, 1.74, 20.959], [7.281, 8.289, 18.376], [2.022, 8.367, 22.436], [9.017, 3.117, 22.431], [0.264, 3.146, 20.474], [1.752, 5.852, 16.702], [5.334, 5.945, 17.139], [0.379, 8.503, 18.275], [8.993, 2.032, 18.982], [7.267, 3.15, 20.48], [7.269, 0.626, 20.681], [9.02, 8.368, 22.444], [9.144, 7.186, 18.953], [3.662, -0.156, 16.875], [7.267, 4.406, 22.064], [7.279, 2.954, 18.374], [3.795, 8.722, 18.244], [6.914, 6.234, 12.406], [9.024, 0.31, 22.492], [0.844, 2.912, 14.255], [1.988, 7.286, 18.544], [5.758, 4.312, 18.327], [5.213, 5.372, 15.366], [10.338, 7.054, 16.588], [3.777, 8.399, 20.485], [2.239, 6.871, 15.071], [9.02, 6.995, 20.972], [10.436, 1.736, 12.704], [1.721, 10.268, 12.694], [4.831, 6.965, 12.08], [4.745, 3.65, 14.974], [4.233, 7.044, 14.864], [1.63, 7.317, 13.478], [7.983, 8.589, 12.454], [9.16, 6.36, 9.043], [5.888, 9.626, 17.811], [7.634, 4.921, 11.394], [7.975, 7.573, 14.764], [7.323, 6.63, 17.243], [10.271, 1.602, 16.882], [8.883, 0.107, 15.052], [9.133, 5.924, 17.527], [8.626, 1.634, 13.183]]}, "run_times": ["melt and quench of 2 cells with the learned potential PET-MAD, 64 runs (160 atoms): 3,092 to 6,317 s each on 4 vCPUs (AMD EPYC, Intel Xeon).", "r²SCAN relaxation, 128 runs (160 atoms): 94 to 675 s each on 16 vCPUs (AMD EPYC, Intel Xeon).", "HSE06 single point, 4 runs (160 atoms): 408 to 799 s each on 16 vCPUs (AMD EPYC, Intel Xeon)."]}